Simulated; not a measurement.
{"formula": "RbBSe3", "space_group": "P2_1/c", "property": "point defect", "of": {"defect": "N on Se's site", "site": ["Se", "4e", 0.0353, 0.6921, 0.8633]}, "method": {"name": "HSE06 supercell at one k-point, with the atoms held where r²SCAN+rVV10 left them after a search in PBEsol, and corrected for its size", "program": "VASP 6.6.1, with our DFT code for the band gap and the permittivities, and pydefect 0.10.1 for the correction"}, "notes": ["Only the nearest neighbours are listed, so longer bonds may be left out.", "The remaining notes are on the crystal's structure and ground state.", "The gap in r²SCAN+rVV10 is typically 20 to 30% too narrow, by our tests."], "caution": "Some of these results are doubtful; see the notes after them.", "structure": {"cell": {"a": 7.211, "b": 12.312, "c": 6.169, "beta": 105.11}, "sites": [["Rb", "4e", 0.2437, 0.0764, 0.2948], ["B", "4e", 0.1982, 0.7294, 0.1789], ["Se", "4e", 0.0353, 0.6921, 0.8633], ["Se", "4e", 0.2969, 0.5872, 0.3384], ["Se", "4e", 0.4427, 0.6805, 0.6767]], "relaxed_in": "r²SCAN+rVV10", "starting_structure": "a measured one from the Crystallography Open Database"}, "values": {"host_band_gap_eV": 2.5, "stable_charges": [1, 0, -1], "transition_levels": [{"charges": "+1/0", "above_valence_band_eV": 0.07, "below_conduction_band_eV": 2.43}, {"charges": "0/-1", "above_valence_band_eV": 0.88, "below_conduction_band_eV": 1.62}]}, "ground_state": {"method": "r²SCAN+rVV10", "program": "our DFT code", "energy_above_hull_meV_per_atom": 0, "magnetic_order": "none"}, "notes_on_the_results": {"notes": ["Charges from +1 to −1 were calculated, in a supercell of 60 atoms whose images lie 10.6 Å apart. There, at one mean-value k-point, away from Γ, VASP relaxed eleven defect structures with PBEsol, and then, with r²SCAN+rVV10, the best at each charge that the defect held. A relaxation stops, often at its first step in the second functional, once it is predicted to gain under 4 meV more in the first or 8 meV in the second, and that gain is counted. One that runs out of steps may have up to 50 meV left. The size correction (after Kumagai and Oba) uses a static permittivity of 6.1 to 9.7 by axis. Of three sites it is on the one that is lowest at a charge of −1, by 0.72 and 0.85 eV in PBEsol. Its other charges were started only there, and on another site its levels may differ.", "VASP then ran HSE06 on three of the defect's structures and on the perfect cell, with the atoms held. Those are the states that were stable in r²SCAN or might become so, and the hybrid hasn't tested any other charge. The valence-band top is the perfect cell's highest level, moved by r²SCAN's step from its k-point to the true top, and the gap of 2.5 eV is HSE06's by our DFT code.", "As the Fermi level rises through the gap, the defect's charge goes from +1 to 0, then −1. (+1/0) lies 0.07 eV above the valence-band top and 2.43 eV below the conduction-band bottom. (0/−1) lies 0.88 eV above the valence-band top and 1.62 eV below the conduction-band bottom.", "Counting from the valence-band top, the study from r²SCAN+rVV10's energies, in the same gap, has (0/−1) at 0.82 eV.", "At a charge of −1, it has 2 B at 1.41 Å, where Se had 2 B at 2.05 to 2.07 Å, and lies 0.6 Å off the site. At a charge of 0, with one unpaired electron and 52% of the atoms' spin on one N, it has 2 B at 1.44 Å, where Se had 2 B at 2.05 to 2.07 Å, and lies 0.6 Å off the site. At a charge of +1, it has 2 B at 1.48 to 1.53 Å, where Se had 2 B at 2.05 to 2.07 Å, and lies 0.9 Å off the site, and one Se atom has moved 0.8 Å towards the defect's site.", "The level (+1/0) lies so near the valence-band top that the charge +1 may not be stable. HSE06 often makes so wide a gap too narrow, by a few tenths of an eV or, in the widest, by over 2 eV, so levels may lie further from one edge or both than is given, and one just inside the true gap may be missed."], "on_the_method": {"known_error": "Only two deep acceptors' levels were checked, which were 0.06 and 0.13 eV deeper than measured."}}, "run_times": {"this_property": ["Our DFT code, r²SCAN single point (20 atoms, 18 k-points): 28 s on 4 vCPUs (AMD EPYC).", "Our DFT code, r²SCAN single point (20 atoms, 90 k-points): 13 s on 16 vCPUs (AMD EPYC).", "Our DFT code, r²SCAN single point with band energies, 3 runs (20 atoms, 18 k-points): from 12 s (bands at 24 k-points) to 17 s (bands at 60 k-points) on 16 vCPUs (AMD EPYC), summing to 42 s.", "Our DFT code, r²SCAN single point with band energies (20 atoms, 18 k-points, bands at 12 k-points): 42 s on 4 vCPUs (AMD EPYC).", "Our DFT code, HSE06 single point with band energies (20 atoms, 18 k-points, bands at 4 k-points): 1.8 min on 32 vCPUs (AMD EPYC).", "Our DFT code, r²SCAN single point with band energies (20 atoms, 40 k-points, bands at 4 k-points): 18 s on 4 vCPUs (AMD EPYC).", "Our DFT code, r²SCAN DFPT Γ-point phonons, permittivity and Born charges with their ground state (20 atoms, 40 k-points, further k-points of its own for the field's response): 3.2 min on 16 vCPUs (Intel Xeon).", "pydefect, finite-size charge corrections, 12 runs: 2 to 3 s each on 4 vCPUs (AMD EPYC), summing to 26 s.", "Its runs, timed or not, include those on the perfect crystal, and the semilocal search for the defect's structures."]}}